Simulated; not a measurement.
{"formula": "Ba3Dy2P4S16", "space_group": "Pbcn", "property": "a calculation that gave no result", "of": "the f ion's valence, multiplet and levels, and the gap that they leave", "method": {"name": "the Hubbard-I limit, starting from the crystal as relaxed in r²SCAN", "program": "Elk 10.2.4", "in_general": "All-electron PBEsol holds the f electrons in the core. Half an electron more or fewer gives the energy to gain or lose one. The free ion's multiplets are added, scaled to the lanthanides' measured spectra and ionisation energies (NIST). Mixing, crystal field and relaxation are left out. The loss energy is within 0.4 eV of EuO's and Ce₂O₃'s measured gaps, the gain energy 1 eV under Eu₂O₃'s (arXiv:1203.6771, cond-mat/0503667). Elk gives the crystal's levels, Quantum ESPRESSO 7.5 the free ion's level and orbital, and TRIQS its multiplets. Our own scripts integrate the orbital's repulsion, add these up and choose the valence.", "caveats": ["Our PAW files hold the 4f electrons of Dy in the core, as those of a trivalent ion, so its 4f moments and levels are left out unless a method treats that shell by name."]}, "notes": ["Its times may leave out other runs that it had begun."], "structure": {"cell": {"a": 19.276, "b": 10.348, "c": 12.7}, "sites": [["Ba", "4c", 0, 0.117, 0.25], ["Ba", "8d", 0.2271, 0.2106, 0.6083], ["Dy", "8d", 0.0733, 0.372, 0.8875], ["P", "8d", 0.1025, 0.4954, 0.1399], ["P", "8d", 0.131, 0.0632, 0.9515], ["S", "8d", 0.0166, 0.388, 0.0992], ["S", "8d", 0.0322, 0.1201, 0.9149], ["S", "8d", 0.0685, 0.3206, 0.6696], ["S", "8d", 0.1469, 0.07, 0.1121], ["S", "8d", 0.15, 0.1145, 0.3941], ["S", "8d", 0.1517, 0.4341, 0.2694], ["S", "8d", 0.1673, 0.4949, 0.5144], ["S", "8d", 0.1915, 0.2087, 0.8861]], "relaxed_in": "r²SCAN", "starting_structure": "a measured one from the Crystallography Open Database"}, "notes_on_the_results": {"notes": ["It was stopped before it finished."]}, "run_times": {"this_calculation": ["Elk, PBEsol all-electron ground state with f electrons in the core, 2 runs (100 atoms): 8.9 to 13 h each on 16 vCPUs.", "Elk, PBEsol all-electron ground state with f electrons in the core, unfinished (100 atoms): 2.5 h on 32 vCPUs (AMD EPYC).", "Together these used 422 vCPU-hours."]}}